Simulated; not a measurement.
{"film": "amorphous Hf₂Si₂O₅N₂", "guest": "Ge", "charge": "+2", "method": "Plane-wave PAW DFT in our DFT code, at Γ, in fixed periodic cells with one added atom of the guest. Many starts were proposed by a learned potential, and r²SCAN found every structure here, with a cutoff of 330 eV, coarse grids and a held total spin. Energies are single points at those structures, with a free spin and the program's search for lower electronic states, in r²SCAN, r²SCAN+rVV10 and PBEsol at 570 eV, and in HSE06 and DD-PBE0 at 510 eV. (The cutoffs are smooth, and the program's warnings quote their upper ends, 10% higher.) Another method may prefer another site, spin or path than r²SCAN's. DD-PBE0 is PBE0 with 1/ε∞ of exact exchange, here 0.27. A full shell with a wide gap was tested for a magnetic state only in r²SCAN. There is no spin–orbit coupling, and no thermal or zero-point term. A cell's highest filled and lowest empty Kohn–Sham levels are given where they lie at the guest, shifted for its images, which can put them outside the gap.", "cells": "The film is modelled by 6 periodic cells, with no surface, which were chosen from 12 for a low energy, a wide gap and few dangling bonds. First the learned potential PET-MAD-S 1.6 quenched them from the melt at a median rate of about 70 K/ps, with springs to keep hot anions from pairing. r²SCAN, in an earlier build of our DFT code, then aged each by keeping whichever of over 100 local disturbances lowered it, and r²SCAN+rVV10 relaxed it to zero stress. This record uses 2 of them.", "check_against_measurements": "This film and charge haven't been checked. In the method's main check, which it missed, singly charged ions' barriers in SiO₂ and As₂Se₃ were about a quarter too low. Six looser comparisons were from 56% too low to 31% too high, and four disputed or doubtful measurements were missed by factors of 2 to 9.", "known_errors": "Cells' barriers scatter by a median 21% of their mean. A missed chain leaves a barrier too high, and a missed site too low. Searched twice as hard from another seed, 11 barriers under 2.8 eV moved by a mean of 7% (37% at worst). Higher ones are usually too high: 11 moved by a mean of 12% (39% at worst), mostly downwards. The RPA, at r²SCAN's structures, differed from 113 full shells' barriers by a mean of 4%, and VASP's r²SCAN from 14 barriers by 1%. In cells four times as large, 9 barriers at charge +1 moved by a mean of 1.4%, and 3 other saddles weren't found again. Real films have rarer and deeper traps, and other defects, than a few small cells do.", "film_alone": {"atoms_in_a_cell": {"Hf": 20, "N": 20, "O": 50, "Si": 20}, "density_g_per_cm3": 6.31, "r²SCAN_permittivity_at_Γ_as_a_median_of_three_cells": {"static": 11.9, "optical": 3.76}, "gap_at_Γ_eV": {"r²SCAN": 3.48, "r²SCAN+rVV10": 3.44, "PBEsol": 3.03, "HSE06": 4.38, "DD-PBE0": 5.3}}, "definitions": "A cell's barrier is the highest top on the lowest chain of hops found that takes the guest from its lowest site to a site at least 10 Å away, and counts from the lowest site. The search, in r²SCAN, pulled the guest from the low sites in many directions, ran elastic bands between some of them, converged the saddles that mattered, and relaxed to both sides of each. The other methods were run only at the first site and r²SCAN's one or two highest tops, so they can miss their own highest. It's that atom's own barrier, with no field and no other defect. The charge is the whole cell's, and the barrier has no correction for its images. The film's strain energy is that of its atoms as they stand, with the guest taken away, over the untouched film. Its lasting change compares the last site with the first, each emptied and relaxed. Two of the film's atoms count as bonded up to 0.33 Å over their covalent radii's sum, unless both are Si, Ge, B or P and they share two or more N, O or C neighbours. A bond is listed as broken or made only if their distance also changes by over 0.5 Å, and a metal's contacts with metals, Si or Ge aren't listed.", "this_charge's_mean_energy_over_the_stablest_at_mid-gap_eV": {"r²SCAN": 0.0, "HSE06": 0.0}, "mean_barrier_eV": {"r²SCAN": 3.22, "r²SCAN+rVV10": 3.24, "PBEsol": 2.94, "HSE06": 3.18, "DD-PBE0": 3.2}, "methods_spread_percent_of_r²SCAN's": 9, "methods_agree_on_the_cells'_order": true, "rates": {"about": "log₁₀ of the rate a second of such a move, from each method's mean barrier, with an assumed prefactor of 10¹³ a second, no field, and the film and the charge unchanged. An error of 0.2 eV is 1.5 powers of ten at 400 °C.", "100 °C": {"r²SCAN": -30.5, "r²SCAN+rVV10": -30.8, "PBEsol": -26.7, "HSE06": -29.9, "DD-PBE0": -30.2, "r²SCAN's_slowest_and_fastest_cells": [-33.9, -27.2]}, "400 °C": {"r²SCAN": -11.1, "r²SCAN+rVV10": -11.3, "PBEsol": -9.0, "HSE06": -10.8, "DD-PBE0": -11.0, "r²SCAN's_slowest_and_fastest_cells": [-13.0, -9.3]}}, "by_cell": {"cell 1": {"search": "4 paths that a learned potential proposed, 284 pulls (9 of them drawing together atoms of the film that had lost a bond) and 12 bands met 134 sites and 24 converged saddles, in 10,841 force calls, of which the last 7,173 gained little or nothing.", "barrier_eV": {"r²SCAN": 2.97, "r²SCAN+rVV10": 3.02, "PBEsol": 2.8, "HSE06": 2.9, "DD-PBE0": 2.91}, "r²SCAN": {"lowest_site": {"film's_bonds_changed": {"broken": {"Si–N": 1, "Si–O": 1}, "made": {"Hf–O": 1, "Si–N": 1, "Si–O": 1}}, "neighbours_Å": "O 1.87, N 1.92", "guest's_Bader_charge_e": 1.29, "cell's_moment_μB": 0, "film's_strain_energy_eV": 3.11, "atoms_within_3.6_Å_of_the_guest_xyz": "O 0.31 -0.31 1.82; N -0.85 -1.66 -0.44; O -0.30 -0.34 -2.57; O -1.03 1.98 1.37; Si -0.22 -1.86 -2.00; O -1.57 1.93 -1.76; Si 0.10 -1.73 2.67; Si -0.75 1.13 -2.92; Hf 0.49 1.87 2.58; O 2.26 -2.05 1.19; O 3.33 0.76 0.52; N 1.39 -2.45 -2.02"}, "highest_top": {"distance_from_the_lowest_site_Å": 6.5, "film's_bonds_changed_since_then": {"broken": {"Hf–O": 3, "Hf–N": 2, "Si–N": 1, "Si–O": 1}, "made": {"Hf–O": 1, "Si–N": 1, "Si–O": 1}}, "neighbours_Å": "N 1.90, N 1.96, N 2.03, Hf 2.56", "guest's_Bader_charge_e": 1.12, "cell's_moment_μB": 0, "highest_filled_level": {"over_the_film's_valence_edge_eV": -0.35, "share_on_the_guest": 0.23}, "film's_strain_energy_eV": 5.7, "atoms_within_3.6_Å_of_the_guest_xyz": "N 1.75 -0.07 0.73; N 0.82 0.14 -1.78; N -0.18 -1.95 -0.55; Si 2.38 0.35 -0.86; Hf -1.88 0.43 1.68; O -1.50 1.99 -0.59; O -0.46 -1.31 2.18; Si 0.53 -1.57 -2.09; Hf 1.35 -2.06 1.38; O -2.61 -1.29 0.48; Si -1.66 -2.53 0.00; Hf -0.39 2.06 -2.31; O -0.36 0.92 3.22; O 0.91 3.08 1.36; N 2.83 1.95 -1.08"}, "hops": [{"top_eV": 1.67, "neighbours_at_the_top_Å": "O 1.96, O 2.09, O 2.34, N 2.39", "next_site_eV": 0.91, "neighbours_there_Å": "O 1.96, O 2.00, O 2.03", "guest_moves_Å": 2.4, "film's_largest_move_Å": 1.5, "lesser_sites_passed": 1}, {"top_eV": 1.62, "neighbours_at_the_top_Å": "O 1.95, O 2.00, O 2.01", "next_site_eV": 0.59, "neighbours_there_Å": "O 1.80, N 1.88, O 2.33, Hf 2.81", "guest_moves_Å": 0.9, "film's_largest_move_Å": 1.8, "lesser_sites_passed": 1}, {"top_eV": 1.36, "neighbours_at_the_top_Å": "N 1.78, O 1.80, Hf 2.74", "next_site_eV": 0.42, "neighbours_there_Å": "N 1.86, O 1.98, O 2.23, Hf 2.84", "guest_moves_Å": 2.7, "film's_largest_move_Å": 0.7, "lesser_sites_passed": 2}, {"top_eV": 2.69, "neighbours_at_the_top_Å": "N 1.77, N 2.40, Hf 2.64", "next_site_eV": 2.31, "neighbours_there_Å": "N 1.86, N 2.02, N 2.05, Hf 2.58", "guest_moves_Å": 3.0, "film's_largest_move_Å": 0.7, "lesser_sites_passed": 1}, {"top_eV": 2.97, "neighbours_at_the_top_Å": "N 1.90, N 1.96, N 2.03, Hf 2.56", "next_site_eV": 2.35, "neighbours_there_Å": "N 1.95, N 1.96, N 1.99, Hf 2.61", "guest_moves_Å": 0.3, "film's_largest_move_Å": 2.5, "lesser_sites_passed": 1}, {"top_eV": 2.9, "neighbours_at_the_top_Å": "O 1.87, N 1.91, N 2.22, N 2.46, Hf 2.60", "next_site_eV": 1.29, "neighbours_there_Å": "O 1.95, O 2.05, O 2.23", "guest_moves_Å": 4.7, "film's_largest_move_Å": 1.3, "lesser_sites_passed": 2}], "film's_bonds_changed_at_the_end": {"broken": {"Si–N": 1, "Si–O": 1}, "made": {"Hf–O": 1, "Si–N": 1, "Si–O": 1}}, "lasting_change_in_the_film_eV": -0.71}}, "cell 2": {"search": "6 paths that a learned potential proposed, 173 pulls and 8 bands met 104 sites and 23 converged saddles, in 8,781 force calls, of which the last 4,694 gained little or nothing.", "barrier_eV": {"r²SCAN": 3.47, "r²SCAN+rVV10": 3.46, "PBEsol": 3.09, "HSE06": 3.46, "DD-PBE0": 3.49}, "r²SCAN": {"lowest_site": {"film's_bonds_changed": {"broken": {"Hf–O": 3}, "made": {"Hf–O": 3}}, "neighbours_Å": "O 1.87, O 1.93, O 1.93, Hf 3.43", "guest's_Bader_charge_e": 1.33, "cell's_moment_μB": 0, "film's_strain_energy_eV": 3.95, "atoms_within_3.6_Å_of_the_guest_xyz": "O 1.43 1.14 0.36; O -0.87 0.79 1.53; O -0.61 1.63 -0.83; O 1.70 -1.56 1.27; Hf 0.14 2.74 1.10; O -2.66 0.15 -1.46; Si -1.96 1.58 -1.71; Si -2.14 0.62 2.56; Hf 0.58 -3.15 1.19; Hf 2.67 -0.93 -1.94"}, "highest_top": {"distance_from_the_lowest_site_Å": 4.1, "film's_bonds_changed_since_then": {"broken": {"Hf–O": 4, "Si–N": 1, "Si–O": 1}, "made": {"Hf–N": 1, "Hf–O": 4, "Si–O": 2}}, "neighbours_Å": "N 1.90, O 1.95", "guest's_Bader_charge_e": 1.24, "cell's_moment_μB": 0, "highest_filled_level": {"over_the_film's_valence_edge_eV": 0.49, "share_on_the_guest": 0.34}, "film's_strain_energy_eV": 7.29, "atoms_within_3.6_Å_of_the_guest_xyz": "N 1.50 -1.16 -0.07; O 0.79 0.55 1.70; N 1.01 2.31 -0.36; N -2.35 -1.09 0.49; Si 1.14 2.05 1.31; Si 2.62 -0.75 -1.21; O -2.19 2.01 -0.34; Si 1.19 -2.73 0.52; N -0.19 -2.67 1.55; Si -1.75 -2.07 1.68; O -0.25 2.88 1.61; O 2.59 0.75 -1.92; Si 2.30 2.26 -1.40; Hf -0.75 3.47 -0.43"}, "hops": [{"top_eV": 2.68, "neighbours_at_the_top_Å": "O 1.78, N 2.10, N 2.20", "next_site_eV": 1.53, "neighbours_there_Å": "N 1.87, O 1.97", "guest_moves_Å": 3.3, "film's_largest_move_Å": 2.4, "lesser_sites_passed": 3}, {"top_eV": 3.24, "neighbours_at_the_top_Å": "N 1.86, O 1.96", "next_site_eV": 2.39, "neighbours_there_Å": "N 1.84, O 1.91", "guest_moves_Å": 0.6, "film's_largest_move_Å": 1.3, "lesser_sites_passed": 1}, {"top_eV": 3.47, "neighbours_at_the_top_Å": "N 1.90, O 1.95", "next_site_eV": 0.46, "neighbours_there_Å": "N 1.98, N 2.19, N 2.48", "guest_moves_Å": 2.8, "film's_largest_move_Å": 2.3, "lesser_sites_passed": 1}, {"top_eV": 1.33, "neighbours_at_the_top_Å": "N 2.06, N 2.07, O 2.19", "next_site_eV": 0.74, "neighbours_there_Å": "N 2.04, O 2.06, N 2.26", "guest_moves_Å": 1.1, "film's_largest_move_Å": 1.0}, {"top_eV": 3.33, "neighbours_at_the_top_Å": "O 1.82, O 1.84", "next_site_eV": 1.63, "neighbours_there_Å": "O 1.94, O 1.99, N 2.42", "guest_moves_Å": 4.4, "film's_largest_move_Å": 0.7, "lesser_sites_passed": 1}, {"top_eV": 3.07, "neighbours_at_the_top_Å": "N 1.94, O 2.07, O 2.37, Hf 3.02", "next_site_eV": 1.53, "neighbours_there_Å": "N 1.84, N 1.97, Hf 3.19", "guest_moves_Å": 3.7, "film's_largest_move_Å": 1.8, "lesser_sites_passed": 1}], "film's_bonds_changed_at_the_end": {"broken": {"Hf–O": 6, "Hf–N": 2}, "made": {"Hf–O": 9}}, "lasting_change_in_the_film_eV": 0.44}}}, "doubts": ["Some of these results are doubtful; see the notes after them."], "notes_on_the_results": {"doubts": ["In the single step over the highest top in cell 1, one of the film's atoms moves 2.0 Å, and the guest only 0.3 Å. That may be what frees the guest, or a lower chain may avoid it.", "In cell 2 the guest leaves the film damaged, so a lower way probably exists, which may be a collective one."]}, "run_times": ["further relaxations at one charge, in r²SCAN at the searches' cutoff, in our DFT code, 2 runs (111 atoms): 81 to 90 s each on one H100.", "a stretch of the search for hops, in r²SCAN at the searches' cutoff, in our DFT code, 4 runs (111 atoms): 437 to 966 s each on one H100.", "searches for saddles and their ends with a learned potential, and not DFT, 4 runs (111 atoms): 493 to 544 s each on one shared H100.", "saddles from proposed paths, in r²SCAN at the searches' cutoff, in our DFT code, 2 runs (111 atoms): 114 to 132 s each on one H100.", "bands that could complete a lower chain, in r²SCAN at the searches' cutoff, in our DFT code (111 atoms): 32 s on one H100.", "single points in r²SCAN, with the search for lower states, in our DFT code, 8 runs (110 to 111 atoms): 163 to 1,315 s each on 8 vCPUs (AMD EPYC 9755).", "single points in r²SCAN, then r²SCAN+rVV10, then PBEsol, with the search for lower states, in our DFT code, 6 runs (111 atoms): 163 to 425 s each on 8 vCPUs (AMD EPYC 9755).", "single points in HSE06, then DD-PBE0, with the search for lower states, in our DFT code, 6 runs (111 atoms): 18 to 26 s each on one H100.", "relaxations of the film with the guest taken out, in r²SCAN at the searches' cutoff, in our DFT code, 2 runs (110 atoms): 348 to 508 s each on 4 vCPUs (AMD EPYC 9755)."]}